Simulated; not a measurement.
{"formula": "Hf2MnB2", "space_group": "P4/mbm", "property": "Bader charges", "method": {"name": "r²SCAN, with Bader's analysis of the density", "program": "our DFT code", "known_error": "In our tests on over 100 crystals, our DFT code's and VASP's mean charges of an element differed by 0.01 e in the median, and by about 0.3 e at most, in perchlorates, where our DFT code's match a calculation with all the electrons."}, "notes": ["A Bader charge is not an oxidation state: in a salt it's usually smaller, and in an alloy it also counts how the atoms share the space.", "Our own script averages the atoms' charges, and gives any maximum of the density on a bond between two like atoms of a non-metal or metalloid to those atoms.", "Electrons between the atoms, as in an electride, count as an atom's unless the density has a maximum there.", "The values leave out spin–orbit coupling."], "values": {"mean_charges_e": {"Hf": 1.61, "Mn": -0.33, "B": -1.44}, "mean_basin_volumes_Å3": {"Hf": 12.1, "Mn": 13.8, "B": 11.7}}, "structure": {"cell": {"a": 6.071, "c": 3.336}, "sites": [["Hf", "4g", 0.1851, 0.6851, 0], ["Mn", "2b", 0, 0, 0.5], ["B", "4h", 0.3947, 0.8947, 0.5]], "relaxed_in": "r²SCAN", "starting_structure": "a calculated one, made by putting other elements into a structure from the Materials Project or the Crystallography Open Database and relaxing it with the learned potential PET-OMat"}, "ground_state": {"method": "r²SCAN", "program": "our DFT code", "energy_above_hull_meV_per_atom": 63, "magnetic_order": "none"}, "run_times": {"this_property": ["Our DFT code, r²SCAN single point with Bader charges (10 atoms, 704 k-points): 38 s on 4 vCPUs (AMD EPYC)."]}}